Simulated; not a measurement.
{"step": "CH3CH2I* → CH3CHI* + H*", "face": "W(110)", "about": "Part of a network of reactions for the thermal atomic layer deposition of W on itself. The slab was cut from the crystal at rev-vdW-DF2's lattice (a = 3.172 Å), and is 6.7 Å thick, with its lowest 50% of atoms held. In rev-vdW-DF2's tests of this slab with Cl, CO and an adatom, a finer k-mesh than the energies' moved an energy of adsorption by up to 0.04 eV (2.1%), a wider cell (where the site was the same) by 0.010 eV (0.5%), and more held layers by 0.02 eV (0.8%), where the percentages are of those energies' mean size.", "method": "Plane-wave PAW DFT in our DFT code. rev-vdW-DF2 made the structures and vibrations, from starts that learned potentials proposed, and r²SCAN+rVV10, optB88-vdW and RPBE are single points on those structures. optB88-vdW is close kin to rev-vdW-DF2, so their agreement shows little, and RPBE has no dispersion, so it binds large fragments too weakly. A star marks what is adsorbed. Each fragment is alone in its cell on a clean face, where a film that grows is crowded and rough. Energies are electronic, with no zero-point energy unless they say so. The slab is W64, with its lowest 32 atoms held, in a cell of 1.14 nm² by 25 Å, with a dipole correction. Its k-mesh is 3×3 for structures and 3×3 for energies, which are extrapolated from a Gaussian smearing of 0.2 eV. Each energy had a search for lower electronic states. rev-vdW-DF2's also tested for a magnet, and the other methods have spin only where it found one. Wavenumbers are with the slab held still, so by the reduced mass the stretch of a bond to one of its atoms is too low, by up to about half where that atom is much the lighter. Reactants and products are each at their lowest found, and apart, from runs that aren't among those timed here. Free molecules and solids were relaxed in rev-vdW-DF2 too, in cells and meshes of their own, and each method has one cutoff for them and the slab. Atoms count as bonded within 1.22 times the sum of their covalent radii plus 0.1 Å, and hollows of different stacking aren't told apart.", "search": "The learned potential PET-MAD began 36 scans and 80 guesses with the bonds half made, and refined the lowest. Another learned potential climbed from 32 copies of the lowest tops. DFT tried 4 of the lowest paths, and a lower one may exist. Moves between sites and conformers are taken to be faster than the step. One calculator jumped between all these structures, which is the likely cause of any warning on its trajectory's energy.", "known_errors": ["Against 15 barriers of small molecules on Ru, Rh, Ir and NiAl, derived from measurements (three are those of functionals that match molecular beams, one of them RPBE), the mean absolute error was 0.41 eV (46% of the mean size) in rev-vdW-DF2, 0.50 (55%) in r²SCAN+rVV10, 0.35 (39%) in optB88-vdW and 0.16 (18%) in RPBE. On average rev-vdW-DF2 put the 7 from the gas 0.56 eV (77%) too low, the 5 splittings on the surface 0.29 eV (31%) too low and the 3 recombinations 0.28 eV (22%) too high. In rev-vdW-DF2, 29 differences between them of over 0.2 eV (0.87 on average) were 58% off, and 86% had the right sign. So rev-vdW-DF2 missed our pass mark (0.2 eV and 25%, with differences under 50% off and 85% right in sign). RPBE met it. Trends between faces are barely tested. No measured case had a halogen, a precursor or a large ligand, or was on Mo or a silicide.", "A random 162 steps were searched again on PET-MAD alone, about three times as hard and from another seed. In rev-vdW-DF2 its top was over 0.1 eV lower (about 14% of a typical barrier) in 24, and that much higher in 11. Only 10 of the lower ones were converged saddles that lead to the products, and those were at most 0.5 eV lower.", "As a test of the program alone, VASP made r²SCAN+rVV10 single points on the same structures for 1099 steps of smaller fragments without spin. Its barriers differed from our DFT code's by a mean 0.004 eV (0.6% of their mean size), and by at most 0.03."], "outcome": "On the lowest proposed path DFT couldn't converge this step's saddle, so the barrier is only an estimate, which may be too high or too low. The top is no stationary point: DFT relaxed it with its reacting coordinates held where PET-MAD's path was highest, and with springs on any other bond within the adsorbate that was about to part. ", "in_rev-vdW-DF2": {"apart": {"CH3CH2I*": "I to 2 W", "H*": "H to 3 W"}, "at_the_top": {"bonds_to_the_slab_Å": {"I8–W(s)": [2.81, 2.85]}, "own_bonds_Å": {"C1–H2": 1.1, "C1–H3": 1.1, "C1–H4": 1.1, "C1–C5": 1.5, "C5–H6": 1.15, "C5–H7": 1.1, "C5–I8": 2.28}, "bader_charge_e": -0.05, "bader_charges_e": {"C1": 0.03, "H2": 0.01, "H3": 0.03, "H4": 0.01, "C5": -0.17, "H6": 0.01, "H7": 0.04, "I8": -0.02}, "work_function_eV": {"clean": 5.02, "with_it": 4.12}, "d_band_centre_of_the_bonded_atoms_when_clean_eV": 0.0, "largest_move_of_a_slab_atom_Å": 0.06, "wavenumbers_cm-1": "40 44 70 95 111 172 213 236 373 735 899 938 1030 1156 1180 1353 1410 1419 1425 2433 2913 2959 3009 3021", "structure_Å": "C1 0.00 0.00 3.77; H2 -0.47 0.04 4.76; H3 1.02 0.43 3.84; H4 -0.56 0.65 3.08; C5 0.10 -1.40 3.24; H6 0.74 -1.50 2.29; H7 0.45 -2.17 3.95; I8 -1.90 -2.21 2.50; W(s) -2.41 -0.95 0.05; W(s) -1.43 -3.59 0.04"}}, "notes": ["CH3CHI* has no energy, as it relaxed to C2H2* + 2 H* + I*.", "Past the top further bonds part, to give CH3CH* + H* + I*, so the path doesn't end at the equation's products, and any backward rate follows only from detailed balance.", "No barrier was sought between the gas and its adsorbed state."], "run_times": ["a search for a fragment's poses with the learned potential PET-MAD (72 atoms): 227 s on 16 vCPUs (AMD EPYC).", "a search for a step's saddles with the learned potential PET-MAD (72 atoms): 2,167 s on 16 vCPUs (AMD EPYC).", "rev-vdW-DF2 search for a saddle and its ends in our DFT code, with the learned potential PET-MAD choosing the steps (72 atoms): 12,274 s on 16 vCPUs (Intel Xeon).", "rev-vdW-DF2 relaxation of a slab in our DFT code (64 atoms): 78 s on 16 vCPUs (Intel Xeon).", "rev-vdW-DF2 single point on a slab in our DFT code, with a search for lower electronic states, 3 runs (64 to 72 atoms): 122 to 1,475 s each on 16 vCPUs (AMD EPYC, Intel Xeon).", "r²SCAN+rVV10 single point on a slab in our DFT code, with a search for lower electronic states, 2 runs (64 to 72 atoms): 151 to 221 s each on 16 vCPUs (AMD EPYC).", "optB88-vdW single point on a slab in our DFT code, with a search for lower electronic states, 2 runs (64 to 72 atoms): 45 to 85 s each on 16 vCPUs (AMD EPYC).", "RPBE single point on a slab in our DFT code, with a search for lower electronic states, 2 runs (64 to 72 atoms): 29 to 69 s each on 16 vCPUs (AMD EPYC, Intel Xeon).", "searches for saddles and their ends with a learned potential, and not DFT (72 atoms): 25 s on one shared H100.", "rev-vdW-DF2 force constants of an adsorbate by finite differences in our DFT code, 2 runs (72 atoms): 693 to 1,513 s each on 16 vCPUs (AMD EPYC)."]}